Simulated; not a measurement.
{"formula": "NaBa4F10", "space_group": "C2/m", "property": "band gap", "method": {"name": "HSE06, without phonons or spin–orbit coupling", "program": "dft", "known_error": "We have no test on such magnets, and in our tests on 44 magnetic insulators of 3d metals HSE06 missed the measured gap by 0.7 eV on average."}, "notes": ["The least direct gap is taken within one spin.", "HSE06's band edges were sought on its k-mesh, at points where the ground state's bands lie at or near their edges, and where its own levels pointed to a narrower gap. So a place that symmetry doesn't fix is usually taken from those bands, and is only rough.", "Coordinates of k are in the reciprocal axes of the conventional cell.", "The remaining notes are on the crystal's structure and ground state.", "r²SCAN can choose the wrong magnetic order, or give one to a crystal that really has none."], "caution": "The crystal's structure or ground state is in some doubt; see the notes after the results.", "values": {"band_gap_eV": 3.49, "gap_type": "indirect", "valence_top_at": "near k = (0.27, 0.2, −0.5)", "conduction_bottom_at": "zone-boundary point k = (1, 0, −0.5)", "least_direct_gap_eV": 3.58, "least_direct_gap_at": "near k = (0.9, 0.1, −0.08)", "sizes_of_the_largest_moments_within_atomic_spheres_μB": {"F": 0.48}}, "structure": {"cell": {"a": 7.525, "b": 4.374, "c": 16.963, "beta": 96.85}, "sites": [["Na", "2a", 0, 0, 0], ["Ba", "4i", 0.1954, 0, 0.6067], ["Ba", "4i", 0.4138, 0, 0.1804], ["F", "4i", 0.0654, 0, 0.1301], ["F", "4i", 0.1529, 0, 0.447], ["F", "4i", 0.238, 0, 0.7653], ["F", "4i", 0.3757, 0, 0.0115], ["F", "4i", 0.4561, 0, 0.339]], "relaxed_in": "r²SCAN", "starting_structure": "a calculated one from the Alexandria database"}, "ground_state": {"method": "r²SCAN", "program": "dft", "energy_above_hull_meV_per_atom": 12, "band_gap_eV": 1.7, "magnetic_order": "ferromagnetic", "kind_of_order_is_decided_in_this_method": false}, "notes_on_the_results": {"notes": ["Both edges belong to the minority spin.", "The remaining notes are on the crystal's structure and ground state.", "The crystal's relaxation began in space group R-3m with 15 atoms in the primitive cell, and didn't keep that symmetry.", "The magnetic order is undecided, since an order that lay near or below parallel spins in rougher runs has no final run on this structure."]}, "run_times": {"this_property": ["HSE06 single point with band energies (15 atoms, 30 k-points, bands at 7 k-points, spin-polarised): 37 s on 16 vCPUs (Intel Xeon)."]}}